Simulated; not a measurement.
{"material": "amorphous SiO₂/largely crystalline HfO₂ with an oxide layer of 75% Ti and 25% In", "family": "dipole layers between amorphous silica and largely crystalline hafnia", "design": {"dopant": "In", "codopant": "Ti", "share": 75}, "added_cations_1e14_per_cm2": {"In": 1.81, "Ti": 5.44}, "method": "Learned potentials made this structure. NEP89 quenched the two films, and PET-MAD relaxed them, and then, with every mass set to 25 u, melted the middle of the stack at 5000 K, held it at 3200 K for 4.5 ps, cooled it to 1400 K in 9 ps and then to 100 K, and relaxed it. r²SCAN at 500 eV (PAW, Γ point, dipole correction) then relaxed it for up to 12 steps, towards 0.12 eV/Å. Atoms tagged 0 stayed where the potentials put them, and those tagged 2 moved as one body. The undoped stacks' and crystalline oxides' values were calculated beforehand in the DFT code, with the same PAW files. A threshold shift is the vacuum step of a blank, which is the same stack with a layer of HfO₂, less this stack's.", "check_against_measurements": "This method missed its check: for six elements, differences between mean shifts were 0.32 V off, where 0.25 was allowed and predicting no change gives 0.44. That supports a large change's direction, and not its size. The other quantities are unchecked. No measured shift was compared for In. Measured with Ti alone, in other stacks: about +0.25 V for 1 nm of its oxide (Maeng et al., Applied Physics Letters 96, 082905, 2010).", "limits": "There is no silicon channel, gate metal or fixed charge, and the layer was put at the interface by hand. The potentials have no explicit long-range electrostatics. PET-MAD's energies favour large dipoles more than r²SCAN's do, so it probably exaggerates differences between layers. The slab's free faces can set its gap. The melt's height is fixed by an assumed volume for each oxide, which the added thickness mostly repeats.", "note": "This is one small glass. Its step scatters from glass to glass by 0.6 to 1.2 V, depending on the layer, so only the mean of many is a prediction. A state's shares are as the DFT code divides it among the atoms, and another division would give other shares.", "zero_of_the_shifts": "The blank only adds HfO₂ to HfO₂, which should shift nothing, yet its vacuum step lies 0.26 ± 0.05 V from that of the stack with no layer, for an unknown cause. So the zero of these shifts is unsure by about that much, and those from the blank were mostly more negative than the measured ones. This layer's mean shift is negative from the blank and positive from the stack with no layer, so the calculation doesn't show which way it moves a threshold.", "threshold_shift_of_all_cells_V": {"mean": -0.133, "standard_error": 0.06, "cells": 127, "mean_from_the_stack_with_no_layer": 0.128}, "r2SCAN": {"vacuum_step_hafnia_less_silica_eV": -0.856, "slab_gap_eV": 2.938, "highest_filled_state_shares": {"O": 0.94, "Si": 0.0, "Hf": 0.06, "Ti": 0.0, "In": 0.0}, "lowest_empty_state_shares": {"O": 0.28, "Si": 0.02, "Hf": 0.01, "Ti": 0.57, "In": 0.12}, "threshold_shift_V": -0.999, "largest_force_left_eV_per_angstrom": 0.099, "dopants": {"In": {"effective_coordination_number": 4.82, "oxygen_bond_angstrom": 2.155, "share_of_its_oxygens_on_Si": 0.56, "share_of_its_oxygens_on_Hf": 0.44}, "Ti": {"effective_coordination_number": 4.37, "oxygen_bond_angstrom": 1.866, "share_of_its_oxygens_on_Si": 0.54, "share_of_its_oxygens_on_Hf": 0.46}}, "Si_O_Si_bridges": 37, "oxygens_on_one_Si": 22, "O_O_bonds": 0}, "structure_from_the_learned_potentials": {"cell_angstrom": [10.5, 10.5, 29.0], "elements": "O O O O O O O O O O Si O O Si O Si O Si Si Si O O Si O Si Si O O O O O O O O O Si Si Si Si O O O O Si Si Si Si O O O O O O Si O Si Si Si O Si Si O O O Si O O O O O O O Hf O O Hf O O O Hf Hf O Hf O Hf Hf Hf Hf O Hf O O Hf O O O Hf Hf Hf O O O O O O O O O O O O Hf Hf O Hf Hf O O O Hf O O Hf O O O O O Hf O O O O O O Hf O O Hf O O O O Hf Ti O In O O O O O O O O In O Ti Ti Ti O Ti O O O Ti O", "tags": "00000010100110011001011100111000000101111111001101010010101110101011111111121122221111221121212211222221111222121122121111112121212212212211222211111111111111111111111", "positions_angstrom": [[5.554, 1.892, 6.346], [6.562, 4.452, 5.838], [10.26, 9.547, 7.783], [0.335, 1.472, 8.902], [4.855, 10.169, 7.71], [3.696, 0.195, 5.37], [7.446, 2.404, 12.278], [0.95, 10.071, 5.456], [1.828, 9.438, 12.412], [6.982, 8.707, 7.811], [5.445, 3.518, 6.64], [6.606, 7.661, 13.3], [6.887, 9.602, 15.558], [2.313, 3.588, 6.274], [0.058, 5.784, 8.049], [4.307, 6.31, 9.509], [4.57, 6.01, 13.609], [0.138, 5.9, 6.434], [1.889, 1.726, 8.506], [8.101, 7.715, 12.614], [4.656, 7.613, 8.615], [2.91, 5.803, 8.768], [2.329, 0.438, 12.946], [7.548, 3.776, 10.137], [2.177, 0.62, 5.83], [10.296, 10.442, 9.112], [5.662, 4.248, 11.943], [4.78, 4.081, 15.496], [5.546, 1.922, 10.546], [8.821, 9.131, 5.753], [3.919, 3.954, 6.182], [5.776, 3.847, 8.23], [0.394, 7.495, 6.084], [2.238, 0.575, 7.438], [6.264, 9.827, 5.57], [7.596, 9.73, 10.672], [7.304, 8.705, 6.198], [2.952, 0.867, 16.032], [1.34, 5.926, 9.337], [0.604, 2.58, 15.914], [8.732, 10.431, 9.728], [5.814, 5.716, 9.716], [3.328, 9.396, 10.291], [4.368, 5.178, 12.223], [7.601, 5.665, 6.28], [6.919, 4.729, 9.034], [8.877, 2.813, 12.885], [4.356, 0.106, 16.0], [7.612, 5.646, 7.902], [0.895, 4.463, 13.507], [9.173, 5.46, 5.833], [8.569, 4.038, 13.87], [2.057, 3.175, 7.821], [10.387, 9.056, 6.24], [0.698, 9.807, 10.233], [5.102, 0.3, 6.226], [5.783, 6.807, 14.451], [5.566, 8.991, 8.576], [3.91, 6.26, 11.102], [0.392, 5.282, 16.846], [6.48, 3.054, 11.183], [7.103, 7.134, 5.743], [7.987, 8.188, 11.046], [1.957, 2.213, 5.407], [1.871, 8.88, 10.802], [1.336, 4.87, 5.924], [6.036, 9.703, 9.984], [9.94, 3.154, 11.75], [1.589, 1.774, 12.384], [1.418, 7.374, 10.219], [2.908, 1.586, 9.764], [7.3, 10.404, 12.095], [4.491, 3.744, 17.462], [4.433, 9.425, 18.567], [9.359, 10.396, 15.657], [1.314, 7.017, 22.098], [8.965, 8.856, 13.471], [8.273, 4.372, 19.163], [8.314, 5.652, 23.574], [10.064, 4.352, 23.203], [4.816, 1.768, 22.101], [4.816, 5.649, 23.57], [9.846, 5.522, 19.564], [4.757, 5.737, 17.859], [1.412, 2.536, 17.875], [7.874, 0.052, 13.978], [6.562, 9.601, 23.2], [6.567, 4.356, 23.201], [3.027, 2.514, 16.353], [7.978, 8.978, 17.265], [6.562, 8.129, 21.808], [1.081, 8.841, 16.344], [1.313, 1.767, 22.102], [1.248, 6.565, 19.973], [1.313, 8.457, 23.623], [8.312, 0.399, 23.577], [4.714, 7.787, 17.465], [10.145, 0.361, 19.549], [10.062, 9.603, 23.201], [3.065, 2.878, 21.816], [10.064, 2.879, 21.815], [8.311, 8.458, 23.62], [4.817, 3.209, 23.627], [8.355, 6.789, 19.968], [1.377, 9.592, 19.628], [8.999, 7.813, 16.041], [5.923, 3.91, 19.01], [4.81, 0.399, 23.573], [10.064, 8.128, 21.811], [3.064, 8.13, 21.811], [5.707, 2.188, 17.31], [8.313, 7.017, 22.096], [3.104, 5.822, 19.456], [4.83, 6.734, 20.043], [4.813, 7.017, 22.096], [3.065, 4.352, 23.203], [7.315, 0.375, 17.747], [1.315, 5.648, 23.571], [9.269, 1.575, 13.887], [6.587, 5.814, 19.38], [2.295, 0.58, 17.528], [4.542, 1.566, 19.949], [0.998, 8.257, 18.194], [1.318, 1.68, 19.818], [8.315, 3.21, 23.627], [9.555, 9.194, 18.545], [10.061, 5.6, 21.615], [8.476, 1.568, 19.974], [8.314, 1.766, 22.103], [6.697, 7.562, 18.024], [1.313, 3.206, 23.63], [3.056, 0.351, 21.616], [3.156, 4.146, 12.588], [3.064, 5.602, 21.616], [10.06, 0.35, 21.618], [3.274, 0.206, 19.485], [4.814, 8.457, 23.624], [6.561, 0.351, 21.616], [7.412, 2.511, 18.537], [8.189, 2.897, 16.654], [1.311, 0.398, 23.575], [6.566, 5.601, 21.613], [6.567, 2.879, 21.814], [3.062, 9.604, 23.201], [9.583, 1.753, 16.024], [10.412, 6.55, 17.812], [2.845, 4.424, 14.671], [0.265, 4.223, 18.135], [1.915, 5.226, 16.317], [4.921, 7.68, 15.516], [2.802, 7.324, 18.108], [6.826, 5.837, 15.173], [3.856, 0.6, 12.346], [0.424, 7.093, 14.254], [8.88, 6.327, 12.673], [6.889, 3.8, 15.114], [6.662, 1.58, 14.819], [1.216, 3.541, 11.888], [10.254, 8.582, 15.098], [9.969, 5.58, 13.977], [2.249, 0.522, 14.597], [4.219, 0.59, 10.586], [10.095, 1.46, 17.855], [2.858, 3.936, 18.714], [1.174, 4.702, 10.405], [6.063, 0.654, 16.292], [9.758, 5.138, 15.756]]}, "structure_after_r2SCAN": {"cell_angstrom": [10.5, 10.5, 29.0], "elements": "O O O O O O O O O O Si O O Si O Si O Si Si Si O O Si O Si Si O O O O O O O O O Si Si Si Si O O O O Si Si Si Si O O O O O O Si O Si Si Si O Si Si O O O Si O O O O O O O Hf O O Hf O O O Hf Hf O Hf O Hf Hf Hf Hf O Hf O O Hf O O O Hf Hf Hf O O O O O O O O O O O O Hf Hf O Hf Hf O O O Hf O O Hf O O O O O Hf O O O O O O Hf O O Hf O O O O Hf Ti O In O O O O O O O O In O Ti Ti Ti O Ti O O O Ti O", "tags": "00000010100110011001011100111000000101111111001101010010101110101011111111121122221111221121212211222221111222121122121111112121212212212211222211111111111111111111111", "positions_angstrom": [[5.554, 1.892, 6.346], [6.562, 4.452, 5.838], [10.26, 9.547, 7.783], [0.335, 1.472, 8.902], [4.855, 10.169, 7.71], [3.696, 0.195, 5.37], [7.464, 2.271, 12.164], [0.95, 10.071, 5.456], [1.86, 9.305, 12.334], [6.982, 8.707, 7.811], [5.445, 3.518, 6.64], [6.624, 7.486, 13.146], [6.936, 9.375, 15.471], [2.313, 3.588, 6.274], [0.058, 5.784, 8.049], [4.31, 6.283, 9.476], [4.583, 5.829, 13.53], [0.138, 5.9, 6.434], [1.889, 1.726, 8.506], [8.128, 7.544, 12.481], [4.656, 7.613, 8.615], [2.923, 5.782, 8.705], [2.33, 0.306, 12.855], [7.571, 3.734, 10.082], [2.177, 0.62, 5.83], [10.296, 10.442, 9.112], [5.666, 4.123, 11.848], [4.866, 3.835, 15.364], [5.578, 1.839, 10.418], [8.821, 9.131, 5.753], [3.919, 3.954, 6.182], [5.776, 3.847, 8.23], [0.394, 7.495, 6.084], [2.238, 0.575, 7.438], [6.264, 9.827, 5.57], [7.617, 9.647, 10.626], [7.304, 8.705, 6.198], [2.999, 0.693, 15.871], [1.354, 5.887, 9.289], [0.622, 2.412, 15.77], [8.735, 10.416, 9.716], [5.836, 5.731, 9.715], [3.325, 9.384, 10.191], [4.358, 5.03, 12.137], [7.601, 5.665, 6.28], [6.919, 4.729, 9.034], [8.918, 2.618, 12.756], [4.396, -0.059, 15.757], [7.612, 5.646, 7.902], [0.917, 4.28, 13.39], [9.173, 5.46, 5.833], [8.636, 3.839, 13.754], [2.057, 3.175, 7.821], [10.387, 9.056, 6.24], [0.706, 9.783, 10.211], [5.102, 0.3, 6.226], [5.82, 6.629, 14.31], [5.566, 8.991, 8.576], [3.876, 6.138, 11.053], [0.417, 5.073, 16.704], [6.507, 2.956, 11.09], [7.103, 7.134, 5.743], [8.024, 8.096, 10.935], [1.957, 2.213, 5.407], [1.885, 8.828, 10.72], [1.336, 4.87, 5.924], [6.046, 9.658, 9.982], [9.968, 2.994, 11.613], [1.583, 1.632, 12.313], [1.433, 7.336, 10.151], [2.891, 1.594, 9.776], [7.318, 10.279, 12.059], [4.551, 3.54, 17.33], [4.504, 9.26, 18.352], [9.405, 10.202, 15.539], [1.387, 6.772, 21.946], [8.998, 8.65, 13.367], [8.318, 4.116, 19.08], [8.387, 5.406, 23.422], [10.137, 4.107, 23.051], [4.889, 1.523, 21.949], [4.889, 5.404, 23.418], [9.89, 5.276, 19.427], [4.803, 5.518, 17.705], [1.456, 2.345, 17.721], [7.939, -0.157, 13.915], [6.635, 9.356, 23.048], [6.64, 4.11, 23.049], [3.05, 2.35, 16.141], [8.041, 8.765, 17.158], [6.636, 7.883, 21.656], [1.151, 8.656, 16.235], [1.386, 1.521, 21.95], [1.311, 6.33, 19.829], [1.386, 8.212, 23.471], [8.385, 0.154, 23.425], [4.776, 7.574, 17.332], [10.222, 0.142, 19.402], [10.135, 9.358, 23.049], [3.138, 2.633, 21.664], [10.137, 2.633, 21.663], [8.384, 8.213, 23.468], [4.89, 2.963, 23.475], [8.427, 6.56, 19.81], [1.467, 9.386, 19.458], [9.078, 7.621, 15.913], [5.964, 3.713, 18.865], [4.884, 0.154, 23.421], [10.137, 7.883, 21.659], [3.137, 7.884, 21.659], [5.72, 1.939, 17.222], [8.386, 6.771, 21.944], [3.161, 5.599, 19.308], [4.893, 6.52, 19.883], [4.886, 6.772, 21.944], [3.138, 4.107, 23.051], [7.373, 0.161, 17.633], [1.388, 5.402, 23.419], [9.312, 1.372, 13.737], [6.65, 5.597, 19.248], [2.399, 0.43, 17.387], [4.639, 1.347, 19.798], [1.062, 8.025, 18.067], [1.387, 1.469, 19.659], [8.388, 2.964, 23.475], [9.623, 8.976, 18.426], [10.134, 5.354, 21.463], [8.551, 1.329, 19.832], [8.387, 1.521, 21.951], [6.755, 7.351, 17.89], [1.386, 2.961, 23.478], [3.129, 0.105, 21.464], [3.174, 3.958, 12.479], [3.137, 5.356, 21.464], [10.133, 0.105, 21.466], [3.35, 0.013, 19.324], [4.886, 8.212, 23.472], [6.634, 0.106, 21.464], [7.424, 2.273, 18.448], [8.215, 2.714, 16.584], [1.384, 0.153, 23.423], [6.639, 5.355, 21.461], [6.64, 2.634, 21.662], [3.135, 9.359, 23.049], [9.608, 1.571, 15.91], [10.464, 6.33, 17.687], [2.874, 4.12, 14.577], [0.274, 3.994, 17.975], [1.939, 5.014, 16.182], [4.984, 7.503, 15.393], [2.869, 7.11, 17.977], [6.888, 5.662, 14.999], [3.871, 0.515, 12.29], [0.473, 6.908, 14.117], [8.901, 6.148, 12.514], [6.968, 3.624, 15.003], [6.761, 1.383, 14.756], [1.238, 3.402, 11.759], [10.334, 8.388, 14.975], [9.991, 5.404, 13.836], [2.216, 0.339, 14.49], [4.223, 0.555, 10.535], [10.171, 1.225, 17.697], [2.903, 3.718, 18.554], [1.196, 4.656, 10.344], [6.101, 0.435, 16.185], [9.777, 4.967, 15.619]]}, "run_times": ["melt and quench of 2 cells with the learned potential PET-MAD, 64 runs (167 atoms): 2,274 to 6,223 s each on 4 vCPUs (AMD EPYC, Intel Xeon).", "r²SCAN relaxation, 128 runs (167 atoms): 106 to 886 s each on 16 vCPUs (AMD EPYC, Intel Xeon).", "HSE06 single point, 4 runs (167 atoms): 436 to 831 s each on 16 vCPUs (AMD EPYC, Intel Xeon)."]}